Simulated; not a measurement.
{"formula": "MnPtS4", "space_group": "C2/m", "property": "lattice thermal conductivity", "of": {"temperature_K": 600}, "method": {"name": "the phonons' Boltzmann equation with three-phonon, four-phonon and isotope scattering but none by spins, and wave-like tunnelling between branches, on forces from r²SCAN+rVV10", "program": "The DFT code, phono3py 4.13 and FourPhonon 1.3, with our own scripts for the force constants", "known_error": "In our test of r²SCAN+rVV10 near 300 K on 14 crystals of layers or chains, and none of molecules, it was typically a factor of 1.4 from the measured value, and mostly too high. None of those was a metal or a magnet, or held hydrogen."}, "notes": ["The conductivity is a mean over directions, for the perfect lattice as it is at 0 K, whether or not that survives to this temperature.", "Across weak bonds the value is the least sure: in three layered crystals, other random supercells moved it by 11 to 24%, and the ratio of the best direction to the worst by up to 37%.", "The forces are those of the antiferromagnetic state that was calculated, at 0 K. Heat that the spins carry is left out, and so is their scattering of phonons. That scattering would lower the lattice's part, above all where the spins are disordered. In our test at 300 K, MnF₂, MnO and MnTe, and NiO and Fe₂O₃ with a U, came out at 0.7 to 1.4 times their measured conductivities, but Cr₂O₃ at 3.4 times.", "The strongest bonds set the cubic forces' share, which says little of a loosely held atom.", "The carriers' medians are weighted by the heat that each mode carries, and that of the free path needn't be the product of the other two. These medians follow whichever modes still carry the heat, so more scattering can raise them.", "The carriers' speed along a direction is only its part that way, and the figures that name no direction are of the mean.", "Branches are counted from the lowest at each wavevector.", "The phonons' mesh has 2,090 wavevectors, and a listed mode's share of the heat is that of all its equivalent wavevectors together. The modes nearest Γ also stand for the longer waves that the mesh misses, so their shares, and those of the lowest frequencies, depend on the mesh.", "Tunnelling between branches is in the conductivity, and is left out of the shares of the heat and of the medians.", "The grains' walls are taken to scatter every phonon. The values by axis within one grain include tunnelling.", "The crystal is taken as perfectly ordered, and any mixing of its elements on one kind of site, as in a solid solution, would usually lower the conductivity, and greatly if their masses differ widely.", "An element's sites are numbered in the order in which the structure lists them.", "The heat capacity and the diffusivity too are the vibrations' alone.", "Wavevectors q are in the reciprocal axes of the conventional cell.", "The values leave out spin–orbit coupling.", "The remaining notes are on the crystal's structure and ground state.", "Without a U, the gap in r²SCAN+rVV10 of a compound with moments on an open d shell can be several times too narrow.", "r²SCAN+rVV10 can choose the wrong magnetic order, or give one to a crystal that really has none."], "caution": "Some of these results are doubtful; see the notes after them.", "structure": {"cell": {"a": 12.449, "b": 3.458, "c": 5.957, "beta": 118.3}, "sites": [["Mn", "2a", 0, 0, 0], ["Pt", "2d", 0, 0.5, 0.5], ["S", "4i", 0.117, 0, 0.4457], ["S", "4i", 0.3829, 0, 0.0453]], "relaxed_in": "r²SCAN+rVV10", "starting_structure": "a calculated one from the Alexandria database"}, "values": {"conductivity_W_per_m_K": 17, "conductivity_by_axis_W_per_m_K": {"a": 4.8, "b": 32, "c": 18}, "principal_conductivities_W_per_m_K": [1.0, 18, 32], "isotopically_pure_conductivity_W_per_m_K": 17, "conductivity_in_100_nm_grains_W_per_m_K": 11, "conductivity_by_axis_within_one_100_nm_grain_W_per_m_K": {"a": 3.0, "b": 20, "c": 11}, "frequency_below_which_heat_is_carried_in_100_nm_grains_cm-1": {"50%": 87, "90%": 155}, "percent_of_heat_by_the_lowest_three_branches_in_100_nm_grains": 71, "lattice_thermal_diffusivity_mm2_per_s": 7.9, "isochoric_heat_capacity_MJ_per_m3_K": 2.13, "heat_carriers": {"median_free_path_nm": 51, "median_speed_km_per_s": 2.7, "median_lifetime_ps": 16, "percent_of_heat_capacity_that_carries_half_the_heat": 4.3}, "heat_carriers_along_the_best_direction": {"median_speed_km_per_s": 2.5, "median_lifetime_ps": 16, "percent_of_heat_capacity_that_carries_half_the_heat": 3.4}, "heat_carriers_along_the_worst_direction": {"median_speed_km_per_s": 0.76, "median_lifetime_ps": 23, "percent_of_heat_capacity_that_carries_half_the_heat": 0.42}, "frequency_below_which_heat_is_carried_cm-1": {"50%": 81, "90%": 140}, "percent_of_heat_by_frequency_cm-1": {"0 to 20": 3, "20 to 40": 14, "40 to 60": 15, "60 to 80": 18, "80 to 100": 19, "100 to 120": 14, "120 to 140": 7, "140 to 160": 4, "160 to 180": 3, "over 180": 4}, "percent_of_heat_by_branch": {"1": 17, "2": 26, "3": 35, "4": 9, "5": 8, "6": 3, "7 to 18": 3}, "modes_that_carry_the_most_heat": [{"branch": 3, "at": "q = (1/5, 0, −1/11)", "equivalent_wavevectors": 2, "frequency_cm-1": 27, "speed_km_per_s": 5.0, "lifetime_ps": 110, "percent_of_heat": 1.3}, {"branch": 3, "at": "q = (0, 1/19, 0)", "equivalent_wavevectors": 2, "frequency_cm-1": 27, "speed_km_per_s": 5.4, "lifetime_ps": 89, "percent_of_heat": 1.1}, {"branch": 3, "at": "q = (0, 1/19, 1/11)", "equivalent_wavevectors": 4, "frequency_cm-1": 37, "speed_km_per_s": 5.0, "lifetime_ps": 51, "percent_of_heat": 1.0}, {"branch": 3, "at": "q = (1/5, 1/19, 0)", "equivalent_wavevectors": 4, "frequency_cm-1": 30, "speed_km_per_s": 5.0, "lifetime_ps": 46, "percent_of_heat": 0.9}, {"branch": 3, "at": "q = (1/5, 1/19, −1/11)", "equivalent_wavevectors": 4, "frequency_cm-1": 39, "speed_km_per_s": 5.0, "lifetime_ps": 38, "percent_of_heat": 0.7}, {"branch": 2, "at": "q = (0, 0, 1/11)", "equivalent_wavevectors": 2, "frequency_cm-1": 15, "speed_km_per_s": 3.0, "lifetime_ps": 140, "percent_of_heat": 0.6}, {"branch": 3, "at": "q = (0, 0, 1/11)", "equivalent_wavevectors": 2, "frequency_cm-1": 28, "speed_km_per_s": 5.1, "lifetime_ps": 48, "percent_of_heat": 0.6}, {"branch": 2, "at": "q = (1/5, 1/19, −1/11)", "equivalent_wavevectors": 4, "frequency_cm-1": 24, "speed_km_per_s": 3.3, "lifetime_ps": 66, "percent_of_heat": 0.6}], "heat_capacity_weighted_anharmonic_linewidth_percent_of_frequency": 0.88, "cubic_forces_at_classical_thermal_displacements_percent_of_harmonic": 22, "four_phonon_percent_of_heat_carrying_phonons_scattering": 12, "tunnelling_percent_of_conductivity": 1}, "ground_state": {"method": "r²SCAN+rVV10", "program": "dft", "energy_above_hull_meV_per_atom": 28, "magnetic_order": "antiferromagnetic"}, "notes_on_the_results": {"notes": ["The force constants were fitted to the forces in 118 randomly displaced supercells, without the long-range forces of Born charges, which couldn't be calculated.", "The direction of the lowest principal value lies along the normal to b and c.", "The conductivity would be 22% higher without four-phonon scattering, and 16% lower in the relaxation-time approximation.", "Our own correction for the longest sound waves, which phono3py's mesh samples poorly, gives 4% of the conductivity.", "By the fitted force constants, the lowest optical mode at Γ is 115 cm⁻¹, moving the atoms mostly along a, with 40% of its kinetic energy on S (33% on S2), 35% on Mn and 26% on Pt; and the lowest mode of the waves that double the cell, at the zone-boundary point q = (1, 0, 0), is 28 cm⁻¹, moving the atoms mostly along c, with 54% of its kinetic energy on Pt, 31% on S (16% on S1 and 16% on S2) and 14% on Mn. Under 40 cm⁻¹ the fit can be off by tens of cm⁻¹, and can hide a weak instability. A mode can be low because its atoms are heavy, so these shares needn't show which atom is held most loosely.", "A separate calculation of its harmonic spectrum, by frozen waves, found no imaginary mode at its own wavevectors."]}, "run_times": {"this_property": ["Drawing of randomly displaced supercells: 2 s on 4 vCPUs (AMD EPYC).", "r²SCAN+rVV10 single point, 122 runs (spin-polarised): from 9 s (36 atoms, 12 k-points) to 68 s (60 atoms, 24 k-points) on 16 vCPUs, summing to 46 min.", "PBEsol+U single point, 12 runs (12 atoms, spin-polarised): from 7 s (36 k-points, light settings) to 16 s (54 k-points) on 4 vCPUs (AMD EPYC), summing to 2.2 min.", "PBEsol+U search for the lowest filling of the orbitals, 2 runs (12 atoms, spin-polarised, light settings): 5 s (16 k-points) and 8 s (24 k-points) on 4 vCPUs (AMD EPYC).", "PBEsol+U relaxation, 3 runs (12 atoms, spin-polarised): from 25 s (480 k-points, 2 steps) to 33 s (108 k-points, 12 steps) on 16 vCPUs (AMD EPYC), summing to 85 s.", "PBEsol+U single point with band energies (12 atoms, 480 k-points, bands at 315 k-points, spin-polarised): 32 s on 16 vCPUs (AMD EPYC).", "phono3py and FourPhonon, phonon Boltzmann transport with three-phonon scattering and randomly sampled four-phonon processes, after a fit of force constants to given forces (6 atoms, 2,090 three-phonon q-points): 5.3 min on 16 vCPUs (AMD EPYC).", "Together these used 14 vCPU-hours."]}}